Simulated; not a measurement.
{"series": "dissociative adsorption, as the strain changes (reaction: BH₃(g) → BH₂* + H*; crystal: Ge; face: (001)-2×1; cover of the other sites: none; at the two atoms of one dimer (bare Ge and bare Ge))", "what_changes": "the strain", "about": "These values are gathered from the members' own records, and the series may have further members that aren't given here. A pair of members is compared in the methods that have both. The methods disagree on it if two put it in opposite orders, each by more than any stated margin, and it's otherwise too close to tell if one is within that margin. Signs are counted likewise. A percentage is null where the mean size is within the margin. Agreement between methods doesn't show that they're right.", "quantities": [{"quantity": "the barrier from the lowest earlier minimum on the surface to the saddle, in eV", "methods_and_checks": ["Plane-wave PAW DFT on slabs in the DFT code, with no zero-point terms. A learned potential proposed the structures, r²SCAN+rVV10 converged them, and any other method is a single point on those. This sort of step missed our check against measurements. Against 3 measured activation energies of hydrides' and HCl's sticking on Si(001) and Ge(001), with zero-point terms added and the lowest of our mechanisms for each, r²SCAN+rVV10 was off by 0.33 eV on average (98% of their mean size), and too low in each. On the same structures the error was 0.26 eV (77%) in HSE06-D3(BJ), 0.21 eV (62%) in rev-vdW-DF2, 0.19 eV (57%) in RPBE. An apparent activation energy of sticking is only a rough measure of the saddle's energy from the gas. RPBE has no dispersion term, so can put a state that dispersion binds, as it does a large adsorbed molecule, far too high. The methods' agreement is therefore also counted without it."], "members": [{"member": "strained by −3.0% in its plane", "note": "Its own record lists a doubt. In its lowest product a fragment is also bonded to a further atom of the surface, and other members may have missed such a form.", "r²SCAN+rVV10": 0.13, "HSE06-D3(BJ)": 0.14, "rev-vdW-DF2": 0.19, "RPBE": 0.2}, {"member": "strained by −1.5% in its plane", "note": "Its own record lists a doubt. In its lowest product a fragment is also bonded to a further atom of the surface, and other members may have missed such a form.", "r²SCAN+rVV10": 0.13, "HSE06-D3(BJ)": 0.14, "rev-vdW-DF2": 0.19, "RPBE": 0.2}, {"member": "none", "note": "Its own record lists a doubt. In its lowest product a fragment is also bonded to a further atom of the surface, and other members may have missed such a form.", "r²SCAN+rVV10": 0.13, "HSE06-D3(BJ)": 0.14, "rev-vdW-DF2": 0.18, "RPBE": 0.18}, {"member": "strained by +1.5% in its plane", "note": "Its own record lists a doubt. In its lowest product a fragment is also bonded to a further atom of the surface, and other members may have missed such a form.", "r²SCAN+rVV10": 0.14, "HSE06-D3(BJ)": 0.15, "rev-vdW-DF2": 0.18, "RPBE": 0.19}], "agreement": {"margin": 0.03, "all methods but RPBE": {"on_each_member's_sign": {"agree": 4, "disagree": 0}, "on_each_pair's_order": {"agree": 0, "disagree": 0, "too_close_to_tell": 6}}, "all methods": {"on_each_member's_sign": {"agree": 4, "disagree": 0}, "on_each_pair's_order": {"agree": 0, "disagree": 0, "too_close_to_tell": 6}}, "HSE06-D3(BJ) against r²SCAN+rVV10": {"on_each_member's_sign": {"agree": 4, "disagree": 0}, "on_each_pair's_order": {"agree": 0, "disagree": 0, "too_close_to_tell": 6}, "mean_difference": 0.01, "mean_absolute_difference_as_percent_of_the_mean_size": 7.5, "mean_absolute_difference_in_changes_between_members_as_percent_of_their_mean_size": null}, "rev-vdW-DF2 against r²SCAN+rVV10": {"on_each_member's_sign": {"agree": 4, "disagree": 0}, "on_each_pair's_order": {"agree": 0, "disagree": 0, "too_close_to_tell": 6}, "mean_difference": 0.0525, "mean_absolute_difference_as_percent_of_the_mean_size": 39.6, "mean_absolute_difference_in_changes_between_members_as_percent_of_their_mean_size": null}, "RPBE against r²SCAN+rVV10": {"on_each_member's_sign": {"agree": 4, "disagree": 0}, "on_each_pair's_order": {"agree": 0, "disagree": 0, "too_close_to_tell": 6}, "mean_difference": 0.06, "mean_absolute_difference_as_percent_of_the_mean_size": 45.3, "mean_absolute_difference_in_changes_between_members_as_percent_of_their_mean_size": null}}}, {"quantity": "the largest rise on the whole way from the reactants to the products, any desorption included, in eV", "methods_and_checks": ["Plane-wave PAW DFT on slabs in the DFT code, with no zero-point terms. A learned potential proposed the structures, r²SCAN+rVV10 converged them, and any other method is a single point on those. This sort of step missed our check against measurements. Against 3 measured activation energies of hydrides' and HCl's sticking on Si(001) and Ge(001), with zero-point terms added and the lowest of our mechanisms for each, r²SCAN+rVV10 was off by 0.33 eV on average (98% of their mean size), and too low in each. On the same structures the error was 0.26 eV (77%) in HSE06-D3(BJ), 0.21 eV (62%) in rev-vdW-DF2, 0.19 eV (57%) in RPBE. An apparent activation energy of sticking is only a rough measure of the saddle's energy from the gas. RPBE has no dispersion term, so can put a state that dispersion binds, as it does a large adsorbed molecule, far too high. The methods' agreement is therefore also counted without it."], "members": [{"member": "strained by −3.0% in its plane", "note": "Its own record lists a doubt. In its lowest product a fragment is also bonded to a further atom of the surface, and other members may have missed such a form.", "r²SCAN+rVV10": 0.13, "HSE06-D3(BJ)": 0.14, "rev-vdW-DF2": 0.19, "RPBE": 0.2}, {"member": "strained by −1.5% in its plane", "note": "Its own record lists a doubt. In its lowest product a fragment is also bonded to a further atom of the surface, and other members may have missed such a form.", "r²SCAN+rVV10": 0.13, "HSE06-D3(BJ)": 0.14, "rev-vdW-DF2": 0.19, "RPBE": 0.2}, {"member": "none", "note": "Its own record lists a doubt. In its lowest product a fragment is also bonded to a further atom of the surface, and other members may have missed such a form.", "r²SCAN+rVV10": 0.13, "HSE06-D3(BJ)": 0.14, "rev-vdW-DF2": 0.18, "RPBE": 0.18}, {"member": "strained by +1.5% in its plane", "note": "Its own record lists a doubt. In its lowest product a fragment is also bonded to a further atom of the surface, and other members may have missed such a form.", "r²SCAN+rVV10": 0.14, "HSE06-D3(BJ)": 0.15, "rev-vdW-DF2": 0.18, "RPBE": 0.19}], "agreement": {"margin": 0.03, "all methods but RPBE": {"on_each_member's_sign": {"agree": 4, "disagree": 0}, "on_each_pair's_order": {"agree": 0, "disagree": 0, "too_close_to_tell": 6}}, "all methods": {"on_each_member's_sign": {"agree": 4, "disagree": 0}, "on_each_pair's_order": {"agree": 0, "disagree": 0, "too_close_to_tell": 6}}, "HSE06-D3(BJ) against r²SCAN+rVV10": {"on_each_member's_sign": {"agree": 4, "disagree": 0}, "on_each_pair's_order": {"agree": 0, "disagree": 0, "too_close_to_tell": 6}, "mean_difference": 0.01, "mean_absolute_difference_as_percent_of_the_mean_size": 7.5, "mean_absolute_difference_in_changes_between_members_as_percent_of_their_mean_size": null}, "rev-vdW-DF2 against r²SCAN+rVV10": {"on_each_member's_sign": {"agree": 4, "disagree": 0}, "on_each_pair's_order": {"agree": 0, "disagree": 0, "too_close_to_tell": 6}, "mean_difference": 0.0525, "mean_absolute_difference_as_percent_of_the_mean_size": 39.6, "mean_absolute_difference_in_changes_between_members_as_percent_of_their_mean_size": null}, "RPBE against r²SCAN+rVV10": {"on_each_member's_sign": {"agree": 4, "disagree": 0}, "on_each_pair's_order": {"agree": 0, "disagree": 0, "too_close_to_tell": 6}, "mean_difference": 0.06, "mean_absolute_difference_as_percent_of_the_mean_size": 45.3, "mean_absolute_difference_in_changes_between_members_as_percent_of_their_mean_size": null}}}, {"quantity": "the saddle's energy from the gas, in eV", "methods_and_checks": ["Plane-wave PAW DFT on slabs in the DFT code, with no zero-point terms. A learned potential proposed the structures, r²SCAN+rVV10 converged them, and any other method is a single point on those. This sort of step missed our check against measurements. Against 3 measured activation energies of hydrides' and HCl's sticking on Si(001) and Ge(001), with zero-point terms added and the lowest of our mechanisms for each, r²SCAN+rVV10 was off by 0.33 eV on average (98% of their mean size), and too low in each. On the same structures the error was 0.26 eV (77%) in HSE06-D3(BJ), 0.21 eV (62%) in rev-vdW-DF2, 0.19 eV (57%) in RPBE. An apparent activation energy of sticking is only a rough measure of the saddle's energy from the gas. RPBE has no dispersion term, so can put a state that dispersion binds, as it does a large adsorbed molecule, far too high. The methods' agreement is therefore also counted without it."], "members": [{"member": "strained by −3.0% in its plane", "note": "Its own record lists a doubt. In its lowest product a fragment is also bonded to a further atom of the surface, and other members may have missed such a form.", "r²SCAN+rVV10": -1.31, "HSE06-D3(BJ)": -1.28, "rev-vdW-DF2": -0.97, "RPBE": -0.64}, {"member": "strained by −1.5% in its plane", "note": "Its own record lists a doubt. In its lowest product a fragment is also bonded to a further atom of the surface, and other members may have missed such a form.", "r²SCAN+rVV10": -1.33, "HSE06-D3(BJ)": -1.29, "rev-vdW-DF2": -0.98, "RPBE": -0.65}, {"member": "none", "note": "Its own record lists a doubt. In its lowest product a fragment is also bonded to a further atom of the surface, and other members may have missed such a form.", "r²SCAN+rVV10": -1.35, "HSE06-D3(BJ)": -1.31, "rev-vdW-DF2": -1.01, "RPBE": -0.69}, {"member": "strained by +1.5% in its plane", "note": "Its own record lists a doubt. In its lowest product a fragment is also bonded to a further atom of the surface, and other members may have missed such a form.", "r²SCAN+rVV10": -1.37, "HSE06-D3(BJ)": -1.32, "rev-vdW-DF2": -1.02, "RPBE": -0.71}], "agreement": {"margin": 0.03, "all methods but RPBE": {"on_each_member's_sign": {"agree": 4, "disagree": 0}, "on_each_pair's_order": {"agree": 1, "disagree": 0, "too_close_to_tell": 5}}, "all methods": {"on_each_member's_sign": {"agree": 4, "disagree": 0}, "on_each_pair's_order": {"agree": 1, "disagree": 0, "too_close_to_tell": 5}}, "HSE06-D3(BJ) against r²SCAN+rVV10": {"on_each_member's_sign": {"agree": 4, "disagree": 0}, "on_each_pair's_order": {"agree": 1, "disagree": 0, "too_close_to_tell": 5}, "mean_difference": 0.04, "mean_absolute_difference_as_percent_of_the_mean_size": 3.0, "mean_absolute_difference_in_changes_between_members_as_percent_of_their_mean_size": 30.0}, "rev-vdW-DF2 against r²SCAN+rVV10": {"on_each_member's_sign": {"agree": 4, "disagree": 0}, "on_each_pair's_order": {"agree": 3, "disagree": 0, "too_close_to_tell": 3}, "mean_difference": 0.345, "mean_absolute_difference_as_percent_of_the_mean_size": 25.7, "mean_absolute_difference_in_changes_between_members_as_percent_of_their_mean_size": 20.0}, "RPBE against r²SCAN+rVV10": {"on_each_member's_sign": {"agree": 4, "disagree": 0}, "on_each_pair's_order": {"agree": 3, "disagree": 0, "too_close_to_tell": 3}, "mean_difference": 0.668, "mean_absolute_difference_as_percent_of_the_mean_size": 49.8, "mean_absolute_difference_in_changes_between_members_as_percent_of_their_mean_size": 35.0}}}, {"quantity": "the adsorption energy, in eV", "methods_and_checks": ["Plane-wave PAW DFT on slabs in the DFT code, with no zero-point terms. A learned potential proposed the structures, r²SCAN+rVV10 converged them, and any other method is a single point on those. This sort of step missed our check against measurements. Against 3 measured activation energies of hydrides' and HCl's sticking on Si(001) and Ge(001), with zero-point terms added and the lowest of our mechanisms for each, r²SCAN+rVV10 was off by 0.33 eV on average (98% of their mean size), and too low in each. On the same structures the error was 0.26 eV (77%) in HSE06-D3(BJ), 0.21 eV (62%) in rev-vdW-DF2, 0.19 eV (57%) in RPBE. An apparent activation energy of sticking is only a rough measure of the saddle's energy from the gas. RPBE has no dispersion term, so can put a state that dispersion binds, as it does a large adsorbed molecule, far too high. The methods' agreement is therefore also counted without it."], "members": [{"member": "strained by −3.0% in its plane", "note": "Its own record lists a doubt. In its lowest product a fragment is also bonded to a further atom of the surface, and other members may have missed such a form.", "r²SCAN+rVV10": -1.44, "HSE06-D3(BJ)": -1.42, "rev-vdW-DF2": -1.16, "RPBE": -0.84}, {"member": "strained by −1.5% in its plane", "note": "Its own record lists a doubt. In its lowest product a fragment is also bonded to a further atom of the surface, and other members may have missed such a form.", "r²SCAN+rVV10": -1.46, "HSE06-D3(BJ)": -1.43, "rev-vdW-DF2": -1.17, "RPBE": -0.85}, {"member": "none", "note": "Its own record lists a doubt. In its lowest product a fragment is also bonded to a further atom of the surface, and other members may have missed such a form.", "r²SCAN+rVV10": -1.48, "HSE06-D3(BJ)": -1.45, "rev-vdW-DF2": -1.18, "RPBE": -0.88}, {"member": "strained by +1.5% in its plane", "note": "Its own record lists a doubt. In its lowest product a fragment is also bonded to a further atom of the surface, and other members may have missed such a form.", "r²SCAN+rVV10": -1.5, "HSE06-D3(BJ)": -1.47, "rev-vdW-DF2": -1.2, "RPBE": -0.9}], "agreement": {"margin": 0.03, "all methods but RPBE": {"on_each_member's_sign": {"agree": 4, "disagree": 0}, "on_each_pair's_order": {"agree": 1, "disagree": 0, "too_close_to_tell": 5}}, "all methods": {"on_each_member's_sign": {"agree": 4, "disagree": 0}, "on_each_pair's_order": {"agree": 1, "disagree": 0, "too_close_to_tell": 5}}, "HSE06-D3(BJ) against r²SCAN+rVV10": {"on_each_member's_sign": {"agree": 4, "disagree": 0}, "on_each_pair's_order": {"agree": 2, "disagree": 0, "too_close_to_tell": 4}, "mean_difference": 0.0275, "mean_absolute_difference_as_percent_of_the_mean_size": 1.9, "mean_absolute_difference_in_changes_between_members_as_percent_of_their_mean_size": 15.0}, "rev-vdW-DF2 against r²SCAN+rVV10": {"on_each_member's_sign": {"agree": 4, "disagree": 0}, "on_each_pair's_order": {"agree": 1, "disagree": 0, "too_close_to_tell": 5}, "mean_difference": 0.293, "mean_absolute_difference_as_percent_of_the_mean_size": 19.9, "mean_absolute_difference_in_changes_between_members_as_percent_of_their_mean_size": 35.0}, "RPBE against r²SCAN+rVV10": {"on_each_member's_sign": {"agree": 4, "disagree": 0}, "on_each_pair's_order": {"agree": 3, "disagree": 0, "too_close_to_tell": 3}, "mean_difference": 0.603, "mean_absolute_difference_as_percent_of_the_mean_size": 41.0, "mean_absolute_difference_in_changes_between_members_as_percent_of_their_mean_size": 15.0}}}, {"quantity": "the reaction energy, in eV", "methods_and_checks": ["Plane-wave PAW DFT on slabs in the DFT code, with no zero-point terms. A learned potential proposed the structures, r²SCAN+rVV10 converged them, and any other method is a single point on those. This sort of step missed our check against measurements. Against 3 measured activation energies of hydrides' and HCl's sticking on Si(001) and Ge(001), with zero-point terms added and the lowest of our mechanisms for each, r²SCAN+rVV10 was off by 0.33 eV on average (98% of their mean size), and too low in each. On the same structures the error was 0.26 eV (77%) in HSE06-D3(BJ), 0.21 eV (62%) in rev-vdW-DF2, 0.19 eV (57%) in RPBE. An apparent activation energy of sticking is only a rough measure of the saddle's energy from the gas. RPBE has no dispersion term, so can put a state that dispersion binds, as it does a large adsorbed molecule, far too high. The methods' agreement is therefore also counted without it."], "members": [{"member": "strained by −3.0% in its plane", "note": "Its own record lists a doubt. In its lowest product a fragment is also bonded to a further atom of the surface, and other members may have missed such a form.", "r²SCAN+rVV10": -1.66, "HSE06-D3(BJ)": -1.63, "rev-vdW-DF2": -1.33, "RPBE": -0.93}, {"member": "strained by −1.5% in its plane", "note": "Its own record lists a doubt. In its lowest product a fragment is also bonded to a further atom of the surface, and other members may have missed such a form.", "r²SCAN+rVV10": -1.66, "HSE06-D3(BJ)": -1.63, "rev-vdW-DF2": -1.33, "RPBE": -0.95}, {"member": "none", "note": "Its own record lists a doubt. In its lowest product a fragment is also bonded to a further atom of the surface, and other members may have missed such a form.", "r²SCAN+rVV10": -1.68, "HSE06-D3(BJ)": -1.65, "rev-vdW-DF2": -1.35, "RPBE": -0.98}, {"member": "strained by +1.5% in its plane", "note": "Its own record lists a doubt. In its lowest product a fragment is also bonded to a further atom of the surface, and other members may have missed such a form.", "r²SCAN+rVV10": -1.71, "HSE06-D3(BJ)": -1.67, "rev-vdW-DF2": -1.36, "RPBE": -1.01}], "agreement": {"margin": 0.03, "all methods but RPBE": {"on_each_member's_sign": {"agree": 4, "disagree": 0}, "on_each_pair's_order": {"agree": 0, "disagree": 0, "too_close_to_tell": 6}}, "all methods": {"on_each_member's_sign": {"agree": 4, "disagree": 0}, "on_each_pair's_order": {"agree": 0, "disagree": 0, "too_close_to_tell": 6}}, "HSE06-D3(BJ) against r²SCAN+rVV10": {"on_each_member's_sign": {"agree": 4, "disagree": 0}, "on_each_pair's_order": {"agree": 2, "disagree": 0, "too_close_to_tell": 4}, "mean_difference": 0.0325, "mean_absolute_difference_as_percent_of_the_mean_size": 1.9, "mean_absolute_difference_in_changes_between_members_as_percent_of_their_mean_size": null}, "rev-vdW-DF2 against r²SCAN+rVV10": {"on_each_member's_sign": {"agree": 4, "disagree": 0}, "on_each_pair's_order": {"agree": 0, "disagree": 0, "too_close_to_tell": 6}, "mean_difference": 0.335, "mean_absolute_difference_as_percent_of_the_mean_size": 20.0, "mean_absolute_difference_in_changes_between_members_as_percent_of_their_mean_size": null}, "RPBE against r²SCAN+rVV10": {"on_each_member's_sign": {"agree": 4, "disagree": 0}, "on_each_pair's_order": {"agree": 2, "disagree": 0, "too_close_to_tell": 4}, "mean_difference": 0.71, "mean_absolute_difference_as_percent_of_the_mean_size": 42.3, "mean_absolute_difference_in_changes_between_members_as_percent_of_their_mean_size": null}}}]}